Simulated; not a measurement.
{"material": "amorphous Si₇₂Y₁₈Al₁₀ oxide", "nominal_atomic_percent": {"Al": 3.5, "O": 65.03, "Si": 25.17, "Y": 6.29}, "how_its_cells_were_made": "The learned potential PET-MAD-S 1.6 cooled 6 melts of about 101 atoms (starting temperature 4000 to 4300 K) at 88 to 95 K/ps, with its pressure corrected to DFT's, to 45% of their starting temperature, and then to 300 K in a few ps. VASP, in r²SCAN+rVV10 without spin, then relaxed each glass's atoms and volume at 0 K. Springs kept the hot anions from pairing. So fast a quench leaves more disorder than a real glass has, and the composition may really crystallise or unmix.", "cell": "Number 6 of 6. One cell's values scatter about the glass's.", "atoms_in_the_cell": {"Al": 4, "O": 65, "Si": 25, "Y": 6}, "structure": {"method": "A learned potential's quench, last relaxed in r²SCAN+rVV10 by our DFT code.", "cubic_cell_side_angstrom": 11.198, "positions_angstrom": {"Al": [[7.57, 0.28, 9.67], [0.33, 3.46, 0.05], [6.69, 8.72, 2.08], [8.77, 5.99, 2.65]], "O": [[0.86, 3.67, 3.75], [9.39, 6.54, 7.59], [5.59, 8.81, 0.65], [8.67, 7.53, 5.3], [5.46, 1.98, 0.78], [7.54, 2.28, 2.38], [8.4, 4.57, 3.59], [1.7, 2.95, 7.13], [6.01, 4.43, 2.72], [7.16, 6.93, 2.49], [0.11, 7.86, 5.73], [3.91, 10.79, 3.11], [5.89, 9.14, 3.54], [6.78, 6.53, 6.91], [10.9, 10.17, 8.56], [7.66, 9.81, 10.19], [5.12, 9.15, 7.48], [5.01, 2.72, 9.45], [4.68, 6.45, 1.95], [10.1, 7.01, 3.23], [10.11, 10.39, 11.11], [2.44, 6.55, 8.71], [9.1, 5.57, 0.97], [1.12, 2.7, 1.45], [0.75, 8.59, 10.25], [1.32, 0.05, 10.31], [10.92, 1.58, 8.12], [0.51, 4.99, 1.12], [2.37, 8.87, 7.21], [5.98, 0.31, 8.85], [2.88, 6.37, 0.07], [3.78, 8.47, 10.05], [3.89, 10.79, 11.07], [3.87, 2.57, 5.53], [8.56, 5.0, 9.57], [5.08, 6.44, 9.52], [3.59, 1.18, 7.74], [1.93, 0.83, 5.54], [7.26, 3.77, 0.25], [4.16, 6.94, 6.53], [3.04, 2.0, 10.96], [10.97, 6.09, 9.54], [4.31, 4.28, 0.27], [2.96, 8.95, 1.43], [8.59, 0.36, 8.2], [9.83, 3.28, 11.09], [8.08, 11.03, 5.09], [10.31, 0.86, 3.86], [2.03, 0.27, 1.57], [5.96, 2.07, 7.08], [7.82, 8.73, 7.58], [10.55, 4.16, 7.82], [3.7, 9.14, 5.12], [5.63, 6.32, 4.51], [5.25, 4.52, 6.42], [10.44, 10.96, 6.24], [1.02, 3.31, 9.68], [5.32, 11.14, 5.32], [7.79, 1.21, 11.07], [8.13, 9.54, 1.61], [1.42, 9.94, 3.45], [6.54, 2.91, 4.73], [10.09, 9.48, 4.2], [2.76, 4.8, 2.32], [9.22, 7.92, 11.02]], "Si": [[9.6, 10.94, 4.73], [3.87, 8.54, 6.66], [9.83, 5.36, 8.64], [8.18, 7.36, 6.83], [4.81, 10.08, 4.27], [5.06, 1.56, 8.34], [2.75, 1.87, 6.48], [8.77, 9.42, 0.14], [3.67, 5.45, 1.16], [3.54, 6.82, 9.81], [7.06, 2.25, 0.83], [10.11, 7.9, 4.61], [5.4, 3.01, 5.86], [7.2, 3.51, 3.39], [0.19, 10.1, 10.14], [5.44, 6.07, 6.1], [8.69, 4.41, 11.1], [0.48, 3.02, 8.21], [5.85, 6.01, 2.96], [4.46, 2.77, 10.98], [2.59, 10.18, 2.43], [1.28, 4.13, 2.3], [4.09, 9.22, 0.26], [10.16, 0.23, 7.78], [2.56, 0.51, 0.03]], "Y": [[1.01, 1.52, 3.45], [6.18, 8.25, 9.21], [11.02, 6.96, 0.33], [1.28, 9.85, 5.54], [6.81, 10.7, 6.71], [0.75, 7.59, 8.12]]}}, "density": {"method": "The volume that VASP's r²SCAN+rVV10 gave after the learned potential's quench.", "known_error": "It was 4% from the measured density (root mean square) in 45 oxide glasses and dense films.", "g_per_cm3": 2.82}, "thermal_conductivity": {"method": "Calculated by the harmonic theory of Allen and Feldman, in r²SCAN+rVV10 without spin, by our plane-wave PAW DFT code. That relaxed the cell's atoms again at its volume, to 0.003 eV/Å, and found its force constants by perturbation theory, at 500 eV and Γ. They were interpolated to 4×4×4 wavevectors, with the long-ranged forces of the Born charges. A mode's diffusivity sums its couplings to the others by the heat flux, and we gave that sum's delta function a Gaussian's standard deviation of 1.4 meV, which is four spacings of the lower half of the modes. The modes have Bose–Einstein statistics, and the structure is frozen at every temperature. Anharmonicity, the long free paths of sound waves, any electrons' heat and a film's interfaces are left out.", "known_error": "It usually reads low, and it failed its check on films. For about 55 bulk oxide glasses at room temperature, it gave a median 0.8 of the measured value, and 0.65 to 1.1 for eight in ten. About a quarter of those were measured as diffusivities, which we multiplied by our own heat capacities. For 19 oxide and nitride films the median was 0.8 too, but that range was 0.5 to 1.6, and it predicted the changes between one laboratory's films no better than assuming none. In–Zn and In–Ga–Zn oxides read 0.45 to 0.75, and no oxide of Hf or Zr could be checked. Other temperatures are nearly unchecked, and the cold values can be much lower still, as Si₃N₄'s was at 100 K.", "at_300_k_w_per_m_k": 0.735, "along_x_y_and_z_at_300_k_w_per_m_k": [0.751, 0.668, 0.787], "by_temperature_w_per_m_k": {"100 K": 0.379, "150 K": 0.515, "200 K": 0.611, "250 K": 0.681, "300 K": 0.735, "400 K": 0.811, "500 K": 0.859, "600 K": 0.891}}, "dielectric_response": {"method": "Perturbation theory in r²SCAN+rVV10 by our DFT code, on a shifted 2×2×2 mesh, with the ions' part from the harmonic modes at Γ. One soft mode can dominate that part in a cell.", "known_error": "These weren't themselves checked against measurements. In 356 oxide cells both constants were a median 2% above those of a method in VASP, whose static constant erred by about 25% against measured oxides. That one was 1.6 to 1.8 times too high for five of nine films with much La or Zr, and only 0.4 to 0.6 of the four highest measured constants, those of Nb₂O₅, SrTa₂O₆, LaLuO₃ and a bismuth borate.", "electronic_dielectric_constant": 2.47, "static_dielectric_constant": 5.72, "mean_born_charges_e": {"Al": 2.68, "O": -1.71, "Si": 3.18, "Y": 3.49}}, "run_times": ["r²SCAN+rVV10 relaxation, perturbation theory with a field and Allen–Feldman sums in our DFT code (100 atoms): 478 s on 16 vCPUs (AMD EPYC)."]}